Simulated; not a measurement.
{"formula": "WO3", "space_group": "P2_1/c", "property": "the gap and the moments in a hybrid functional", "method": {"name": "a hybrid functional, starting from the crystal as relaxed in r²SCAN", "program": "dft", "settings": {"hybrid": "r2SCANh"}, "run_in": "r²SCANh", "as_run": ["The DFT code calculated the crystal as relaxed in r²SCAN, with no atom moved, in r²SCANh, which has 10% exact exchange at every range, with the rest of exchange and correlation from r²SCAN."], "in_general": "Bands and any moments are made self-consistent in the hybrid from the ground state's magnetic order, with atoms held and without spin–orbit coupling. The less a crystal screens, the more exact exchange it needs. In our tests against 125 nonmagnetic solids' measured gaps, HSE06 was mostly nearer where PBE0 gave under 5 eV, which averaged 0.5 too wide. PBE0 was nearer above. Beyond 6.5 eV both fell short. The DFT code gives the levels and the moments, and our own scripts find the band edges among them."}, "notes": ["The DFT code calculated the crystal as relaxed in r²SCAN, with no atom moved, in r²SCANh, which has 10% exact exchange at every range, with the rest of exchange and correlation from r²SCAN."], "values": {"band_gap_by_r²SCANh_in_eV": 2.77}, "structure": {"cell": {"a": 7.341, "b": 7.554, "c": 10.603, "beta": 133.12}, "sites": [["W", "4e", 0.0331, 0.0301, 0.2807], ["W", "4e", 0.4688, 0.5255, 0.7168], ["O", "4e", 0.0229, 0.2406, 0.7353], ["O", "4e", 0.2134, 0.0106, 0.9951], ["O", "4e", 0.2238, 0.0355, 0.5055], ["O", "4e", 0.2787, 0.5339, 0.2787], ["O", "4e", 0.2801, 0.5336, 0.7807], ["O", "4e", 0.5026, 0.7405, 0.2206]], "relaxed_in": "r²SCAN", "starting_structure": "a measured one from the Crystallography Open Database"}, "notes_on_the_results": {"notes": ["Band gap (r²SCANh): 2.77 eV, direct, at Γ. r²SCAN's own gap is 2.04 eV, and direct."]}, "run_times": {"this_calculation": ["r²SCANh single point with band energies (32 atoms, 3×3×3 k-mesh, bands at 6 k-points): 58 s on 16 vCPUs (AMD EPYC)."]}}